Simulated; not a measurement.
{"formula": "RhGa2Ge", "space_group": "Cmcm", "property": "electric field gradients and quadrupole couplings", "method": {"name": "r²SCAN", "program": "dft", "known_error": "In our tests on 74 crystals, 83 quadrupole couplings of various elements lay typically 10% from the measured ones, and within 25% four times in five, though small ones can be far off."}, "notes": ["The gradients are for atoms at rest. Vzz is the tensor's principal value of largest size. A coupling is the size of eQVzz/h, for the isotope's tabulated quadrupole moment Q (Stone, IAEA, INDC(NDS)-0833, 2021)."], "caution": "Some of these results are doubtful; see the notes after them.", "structure": {"cell": {"a": 3.447, "b": 8.682, "c": 8.591}, "sites": [["Rh", "4c", 0, 0.2211, 0.25], ["Ga", "8f", 0, 0.3629, 0.5382], ["Ge", "4c", 0, 0.9305, 0.25]], "relaxed_in": "r²SCAN", "starting_structure": "a calculated one from the Alexandria database"}, "values": {"sites": {"Rh": {"Vzz_1e21_V_per_m2": 2.96, "asymmetry": 0.17}, "Ga": {"Vzz_1e21_V_per_m2": -5.75, "asymmetry": 0.48, "Vzz_axis": "at 15° to its shortest bond (to Ga)", "isotope": "69Ga", "quadrupole_coupling_size_MHz": 23.8, "highest_NQR_line_MHz": 12.3}, "Ge": {"Vzz_1e21_V_per_m2": 19.5, "asymmetry": 0.66, "isotope": "73Ge", "quadrupole_coupling_size_MHz": 92.3, "highest_NQR_line_MHz": 14.8}}}, "ground_state": {"method": "r²SCAN", "program": "dft", "energy_above_hull_meV_per_atom": 138, "magnetic_order": "none"}, "notes_on_the_results": {"notes": ["By Löwdin's projections, Ga's p orbital along the axis of Vzz holds 0.76 electrons, and the two across it 0.67 each on average. These counts move charge from anions to cations, so they compare only between sites with like neighbours, and to about 0.03 electron. In our tests an imbalance of under 0.2 electron followed the gradient poorly.", "At Rh and Ge, a coarser mesh of k-points may change the gradient by up to a quarter, or by 0.04 × 10²¹ V/m² where it is small."]}, "run_times": {"this_property": ["r²SCAN single point with electric field gradients, 2 runs (8 atoms): 12 s (1,440 k-points) and 16 s (3,072 k-points) on 16 vCPUs (AMD EPYC).", "r²SCAN single point (8 atoms, 640 k-points): 39 s on 4 vCPUs (Intel Xeon).", "Together these used 10 vCPU-minutes."]}}